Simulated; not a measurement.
{"formula": "Ba2Ag2SbP", "space_group": "P-6m2", "property": "orbital make-up of the electronic states", "method": {"name": "r²SCAN+rVV10, with Löwdin's projections of the states", "program": "our DFT code", "known_error": "In our tests on 61 crystals, our DFT code and VASP agreed within 0.05 eV on a centre and 1 point on a share nine times in ten, but another choice of orbitals often changes a share by 10 to 60% of itself, and typically moves a centre by 0.1 eV, or by 0.3 for an early metal's d and 0.7 for a metal's p."}, "notes": ["Our DFT code projects the states on free atoms' orbitals, made orthogonal by Löwdin's method, and our own script averages over energy, so counts and shares are approximate.", "A shell's centre is the mean energy of the middle 80% of its filled states, over all its element's atoms, and its marks are the means around their 10% and 90% points. Its count includes its share of the bonds, so a formally empty shell has one too.", "Energies are from the valence-band top, and states are counted down to −12 eV, or −17 for Ba 5p, Sb 5s, Sb 5p and P 3p. A shell may have gaps between its marks, so its centre is a mean and needn't be a level. Weight in a distant band can pull a mark far out, and the centre too.", "The shares of the highest filled and the lowest empty state are means over any states that are degenerate with them. Those within 0.3 eV can differ, since a flatter band nearby can outweigh that state.", "The rest of the states lies in shells that aren't named, such as most elements' outer s, or in no orbital, as between the atoms. At the lowest empty state it is so large that the named shells are a poor description. Most metals' empty p shells aren't projected on, so their neighbours' counts and shares take in part of that weight.", "The empty d shell of Ba is projected on for the shares, and not for the counts.", "The d shell of Ba is wide enough to take in part of the neighbours' states, so its weight in the filled states can be too high.", "These states are calculated without spin–orbit coupling, which would split Ba 5p and Sb 5p, and could mix or swap the make-up of the band edges.", "The remaining notes are on the crystal's structure and ground state.", "The ground state's two gaps alone don't show whether spin–orbit coupling has inverted the bands.", "With spin–orbit coupling a gap in r²SCAN+rVV10 is usually too narrow, unless the bands are inverted, so it needn't be nearer the real one than the gap without."], "caution": "The crystal's structure or ground state is in some doubt; see the notes after the results.", "values": {"filled_shells": {"Ba 5p": {"electrons_per_atom": 6.0, "centre_eV": -14.07, "lower_mark_eV": -14.3, "upper_mark_eV": -13.6}, "Ag 4d": {"electrons_per_atom": 9.9, "centre_eV": -5.37, "lower_mark_eV": -5.8, "upper_mark_eV": -4.5}, "Sb 5s": {"electrons_per_atom": 1.7, "centre_eV": -9.56, "lower_mark_eV": -10.1, "upper_mark_eV": -6.1}, "Sb 5p": {"electrons_per_atom": 4.6, "centre_eV": -2.43, "lower_mark_eV": -5.5, "upper_mark_eV": -1.2}, "P 3p": {"electrons_per_atom": 4.6, "centre_eV": -2.57, "lower_mark_eV": -5.3, "upper_mark_eV": -1.5}}, "shares_within_0.3_eV_of_the_valence_band_top_percent": {"Sb 5p": 58, "Ba 5d": 17, "Ag 4d": 13, "P 3p": 7, "the rest": 6}, "shares_within_0.3_eV_of_the_conduction_band_bottom_percent": {"Ba 5d": 71, "P 3p": 7, "Ag 4d": 3, "Sb 5p": 2, "the rest": 16}, "shares_of_the_highest_filled_state_percent": {"Sb 5p": 59, "P 3p": 14, "Ag 4d": 13, "Ba 5d": 7, "the rest": 7}, "shares_of_the_lowest_empty_state_percent": {"Sb 5s": 3, "Ag 4d": 1, "the rest": 96}}, "structure": {"cell": {"a": 4.683, "c": 9.009}, "sites": [["Ba", "2g", 0, 0, 0.2375], ["Ag", "1c", "1/3", "2/3", 0], ["Ag", "1f", "2/3", "1/3", 0.5], ["Sb", "1d", "1/3", "2/3", 0.5], ["P", "1e", "2/3", "1/3", 0]], "relaxed_in": "r²SCAN+rVV10", "starting_structure": "a calculated one from the Open Quantum Materials Database"}, "ground_state": {"method": "r²SCAN+rVV10", "program": "our DFT code", "energy_above_hull_meV_per_atom": 33, "magnetic_order": "none"}, "notes_on_the_results": {"notes": ["The highest energy at which Ba 5p holds most of the states is −13.87 eV, and the next band begins 3.15 eV above that.", "The remaining notes are on the crystal's structure and ground state.", "In r²SCAN+rVV10, a gap as narrow as this crystal's is often half the real one, or less."]}, "run_times": {"this_property": ["Our DFT code, r²SCAN+rVV10 single point with density of states, 2 runs (6 atoms, 196 k-points, 1,176-point k-mesh for the density of states): 12 to 18 s each on 16 vCPUs (AMD EPYC).", "Of these, the runs added for the analysis of the shells (methods run: r²SCAN+rVV10) used 3.2 vCPU-minutes.", "Of these, the runs added for the analysis of the band edges (methods run: r²SCAN+rVV10) used 4.8 vCPU-minutes.", "A calculation may also rest on runs that weren't added for it."]}}